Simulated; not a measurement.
{"formula": "V5Al8", "space_group": "Cm", "property": "plasma frequency and Fermi velocity", "method": {"name": "r²SCAN", "program": "The DFT code and BoltzTraP2 26.3.1", "known_error": "In our tests on 28 metals, its plasma frequencies missed the measured ones by 13% in the median and were mostly too high, most of all in the magnets Fe and FeSn, at 1.7 and 2.6 times the measured."}, "notes": ["BoltzTraP2 interpolated the bands from 1107 irreducible k-points. The sums over the Fermi surface are at 300 K, without spin–orbit coupling. The plasma frequency is Drude's, unscreened. All electrons are taken to have one mean free path λ, which isn't calculated. Correlations that make electrons heavier are left out.", "These are the figures of the magnetic order that is given, and can change much with that order."], "caution": "The crystal's structure or ground state is in some doubt; see the notes after the results.", "structure": {"cell": {"a": 9.098, "b": 13.03, "c": 7.912, "beta": 124.42}, "sites": [["V", "2a", 0, 0, 0], ["V", "2a", 0.0078, 0, 0.4713], ["V", "2a", 0.2105, 0, 0.8741], ["V", "2a", 0.6622, 0, 0.3337], ["V", "4b", 0.1741, 0.1656, 0.6732], ["V", "4b", 0.3273, 0.3281, 0.3135], ["V", "4b", 0.3989, 0.4009, 0.6712], ["Al", "2a", 0.3479, 0, 0.2683], ["Al", "2a", 0.3557, 0, 0.6666], ["Al", "2a", 0.6469, 0, 0.6673], ["Al", "2a", 0.7545, 0, 0.0783], ["Al", "4b", 0.0679, 0.3225, 0.4035], ["Al", "4b", 0.1273, 0.133, 0.3139], ["Al", "4b", 0.1766, 0.1768, 0.0204], ["Al", "4b", 0.3196, 0.3254, 0.9308], ["Al", "4b", 0.447, 0.2042, 0.6538], ["Al", "4b", 0.4885, 0.1306, 0.0179]], "relaxed_in": "r²SCAN", "starting_structure": "a calculated one from the Alexandria database"}, "values": {"plasma_frequency_eV": 1.4, "rms_fermi_velocity_1e5_m_per_s": 1.61, "resistivity_times_mean_free_path_1e-16_ohm_m2": 45.2, "lowest_plasma_frequency_eV": 1.19, "highest_plasma_frequency_eV": 1.58, "resistivity_times_mean_free_path_along_best_axis_1e-16_ohm_m2": 36.3, "resistivity_times_mean_free_path_along_worst_axis_1e-16_ohm_m2": 55.7, "spin_polarisation_of_current_percent": -14}, "ground_state": {"method": "r²SCAN", "program": "dft", "energy_above_hull_meV_per_atom": 96, "magnetic_order": "ferrimagnetic", "kind_of_order_is_decided_in_this_method": false}, "notes_on_the_results": {"notes": ["The plasma frequency is 1.58 eV at 3° from c, 1.40 at 3° from the normal to the bc plane and 1.19 along b, with a root mean square of 1.40.", "The resistivity times λ is 36.3 × 10⁻¹⁶ Ω m² along c, 47.9 normal to the bc plane and 55.7 along b, with a harmonic mean of 45.2.", "The mean plasma frequency is 0.92 eV for the majority spin and 1.06 eV for the minority spin, which add in squares. In these sums the two spins have 0.22 and 0.21 states per eV and atom, with root-mean-square velocities of 1.47 and 1.76 × 10⁵ m/s. With one relaxation time, the current's spin polarisation is 14%, in favour of the minority spin.", "The remaining notes are on the crystal's structure and ground state.", "Another structure of this formula, one from the Materials Project in space group Fmm2, lies 52 meV per atom below the crystal.", "The magnetic order is undecided, since the lowest states are too close to rank with confidence. DFT often gives a metal weak moments that the real one lacks, so this one's may not be real."]}, "run_times": {"this_property": ["r²SCAN single point with band energies, 9 runs (26 atoms, 240 k-points, spin-polarised): from 3.1 min (bands at 369 k-points) to 7.3 min (bands at 320 k-points) on 16 vCPUs (Intel Xeon), summing to 46 min.", "BoltzTraP2, band interpolation and Boltzmann transport, 4 runs (26 atoms): from 5 s (18 bands, 63 irreducible k-points) to 11 s (19 bands, 1,107 irreducible k-points) on 4 vCPUs, summing to 27 s.", "Together these used 12 vCPU-hours."]}}